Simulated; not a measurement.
{"formula": "Co2GeO4", "space_group": "R-3m", "property": "a calculation that gave no result", "of": {"calculation": "a slab", "settings": {"faces": 3, "most_electrons": 3000, "hybrid_electrons": 1650, "states": true, "thickness": 12, "hybrid": true}, "face": "(1 0 -1 1)", "cut": "1 of 2"}, "method": {"name": "a slab, for the crystal as relaxed in r²SCAN+U (U = 2.3 eV on Co)", "program": "dft"}, "notes": ["Those differ slightly, which adds to the error of any difference between the runs, and can by itself fail a check.", "The remaining notes are on the crystal's structure and ground state.", "In our tests on oxides, the gap in r²SCAN with a U missed measured ones by 0.5 eV on average, and was about as often too wide as too narrow.", "r²SCAN+U can choose the wrong magnetic order, or give one to a crystal that really has none.", "With a U, an order of the d orbitals can distort a crystal far more than it really does."], "structure": {"cell": {"a": 5.897, "c": 14.423}, "sites": [["Co", "3a", 0, 0, 0], ["Co", "9d", 0.5, 0, 0.5], ["Ge", "6c", 0, 0, 0.3756], ["O", "6c", 0, 0, 0.2525], ["O", "18h", 0.1645, 0.8355, 0.5833]], "relaxed_in": "r²SCAN+U (U = 2.3 eV on Co)", "starting_structure": "a calculated one from the Materials Project"}, "ground_state": {"method": "r²SCAN+U", "program": "dft", "energy_above_hull_meV_per_atom": 0, "magnetic_order": "antiferromagnetic"}, "notes_on_the_results": {"notes": ["The slab of (1 0 -1 1) gave no values. The electrons did not reach self-consistency.", "The remaining notes are on the crystal's structure and ground state.", "The crystal's structure is within 0.1 Å of space group Fd-3m.", "The crystal's relaxation began in space group Fd-3m with 14 atoms in the primitive cell, and didn't keep that symmetry."]}, "run_times": {"this_calculation": ["The learned potential PET-OMat, first guess at the structure, which DFT may not use (28 atoms): 11 s on 4 vCPUs (AMD EPYC).", "The learned potential PET-OMat, screening and relaxations of candidate slabs, 5 runs: from 14 s (at most 96 atoms) to 2.9 min (at most 194 atoms, 2 faces) on 16 vCPUs, summing to 9.4 min.", "r²SCAN+U single point, 18 runs (spin-polarised): from 20 s (28 atoms, 36 k-points) to 11 min (84 atoms, 16 k-points, cell with vacuum) on 16 vCPUs (AMD EPYC), summing to 79 min.", "r²SCAN+U single point, 3 runs (spin-polarised, cell with vacuum): from 17 min (84 atoms, 100 k-points) to 62 min (140 atoms, 50 k-points) on 32 vCPUs, summing to 2.0 h.", "r²SCAN+U relaxation in a fixed cell, 8 runs (spin-polarised): from 57 s (28 atoms, 36 k-points, 5 steps) to 17 min (168 atoms, 4 k-points, cell with vacuum, 6 steps) on 16 vCPUs (AMD EPYC), summing to 70 min.", "r²SCAN+U single point with band energies, 3 runs (spin-polarised, cell with vacuum): from 11 min (168 atoms, 4 k-points, bands at 14 k-points) to 18 min (140 atoms, 15 k-points, bands at 22 k-points) on 16 vCPUs (AMD EPYC), summing to 45 min.", "r²SCAN+U single point with band energies (28 atoms, 24 k-points, bands at 1 k-point, spin-polarised): 41 s on 4 vCPUs (AMD EPYC).", "HSE06 single point (28 atoms, 24 k-points, spin-polarised): 80 s on 16 vCPUs (AMD EPYC).", "HSE06 single point, with its SCF unconverged, 6 runs (spin-polarised, cell with vacuum): from 29 min (84 atoms, 6 k-points) to 50 min (112 atoms, 4 k-points) on 32 vCPUs (AMD EPYC), summing to 3.8 h.", "r²SCAN+U relaxation in a fixed cell, with its SCF unconverged (112 atoms, 4 k-points, spin-polarised, cell with vacuum): 31 min on 16 vCPUs (AMD EPYC).", "r²SCAN+U relaxation in a fixed cell (112 atoms, 4 k-points, spin-polarised, cell with vacuum, 8 steps): 5.8 h on 32 vCPUs (Intel Xeon).", "r²SCAN+U single point, with its SCF unconverged, 2 runs (84 atoms, 16 k-points, spin-polarised, cell with vacuum): 2.0 h each on 16 vCPUs (AMD EPYC).", "r²SCAN+U single point, with its SCF unconverged (84 atoms, 16 k-points, spin-polarised, cell with vacuum): 12 h on 32 vCPUs (AMD EPYC).", "Together these used 883 vCPU-hours."]}}